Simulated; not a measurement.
{"formula": "Na2HgCdF8", "space_group": "P-1", "property": "electric field gradients and quadrupole couplings", "method": {"name": "r²SCAN", "program": "dft", "known_error": "These runs use the DFT code's usual PAW data, as the ground state did."}, "notes": ["The gradients are for atoms at rest. Vzz is the tensor's principal value of largest size. A coupling is the size of eQVzz/h, for the isotope's tabulated quadrupole moment Q (Stone, IAEA, INDC(NDS)-0833, 2021). A site's number counts its element's sites in the structure's order.", "Spin–orbit coupling is left out, which can move the gradients at and beside Hg. In our tests it moved some heavy elements' by next to nothing, and Bi's in Bi₂Se₃ by over half.", "We haven't compared a gradient at Hg with measurement, so the known error doesn't cover it.", "The gradients are those of the magnetic state, whose order, uneven filling of the orbitals or slight distortion can give a site a gradient or an asymmetry that the structure's symmetry forbids. Where it makes a site's atoms differ, the largest is given. An NQR line leaves out the hyperfine field of that order, which would split it.", "The remaining notes are on the crystal's structure and ground state.", "Without a U, r²SCAN can turn an insulating oxide or halide with moments into a metal.", "r²SCAN can give a metal moments that are too large, or that the real one lacks, and can choose the wrong order."], "caution": "Some of these results are doubtful; see the notes after them.", "structure": {"cell": {"a": 3.86, "b": 5.425, "c": 7.762, "alpha": 83.59, "beta": 88.55, "gamma": 83.7}, "sites": [["Na", "2i", 0.4986, 0.4929, 0.2597], ["Hg", "1a", 0, 0, 0], ["Cd", "1b", 0, 0, 0.5], ["F", "2i", 0.0437, 0.2469, 0.2745], ["F", "2i", 0.0586, 0.2268, 0.7756], ["F", "2i", 0.4399, 0.7596, 0.9774], ["F", "2i", 0.4635, 0.766, 0.4705]], "relaxed_in": "r²SCAN", "starting_structure": "a calculated one from the Alexandria database"}, "values": {"sites": {"Na": {"Vzz_1e21_V_per_m2": -0.36, "asymmetry": 0.7, "isotope": "23Na", "quadrupole_coupling_size_MHz": 0.906, "highest_NQR_line_MHz": 0.488}, "Hg": {"Vzz_1e21_V_per_m2": -10.3, "asymmetry": 0.71, "Vzz_axis": "at 41° to its shortest bond (to F)", "isotope": "201Hg", "quadrupole_coupling_size_MHz": 96.5, "highest_NQR_line_MHz": 52.2}, "Cd": {"Vzz_1e21_V_per_m2": 9.32, "asymmetry": 0.57}, "F1": {"Vzz_1e21_V_per_m2": 13.8, "asymmetry": 0.14}, "F2": {"Vzz_1e21_V_per_m2": 20.6, "asymmetry": 0.09}, "F3": {"Vzz_1e21_V_per_m2": 20.3, "asymmetry": 0.08}, "F4": {"Vzz_1e21_V_per_m2": 14.3, "asymmetry": 0.16}}}, "ground_state": {"method": "r²SCAN", "program": "dft", "energy_above_hull_meV_per_atom": 34, "magnetic_order": "ferrimagnetic", "kind_of_order_is_decided_in_this_method": false}, "notes_on_the_results": {"notes": ["At Na, Cd, F1, F2, F3 and F4, a coarser mesh of k-points may change the gradient by up to a quarter, or by 0.04 × 10²¹ V/m² where it is small.", "The remaining notes are on the crystal's structure and ground state.", "The ground state's Fermi level lies about 0.2 eV above a gap of about 0.3 eV, with 1 electron between them for every 12 atoms, and about 0.3 eV below a gap of about 0.4 eV, with 1 hole between them for every 12 atoms."]}, "run_times": {"this_property": ["r²SCAN single point with electric field gradients (12 atoms, 1,224 k-points, spin-polarised): 2.3 min on 16 vCPUs (Intel Xeon).", "r²SCAN single point with electric field gradients on a coarser k-mesh as a check (12 atoms, 560 k-points, spin-polarised): 40 s on 16 vCPUs (Intel Xeon).", "Together these used 47 vCPU-minutes."]}}